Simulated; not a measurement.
{"formula": "ZrNb3V8", "space_group": "P3m1", "property": "optical response and colour of a metal", "method": {"name": "r²SCAN", "program": "dft", "known_error": "In our tests on 21 metals, its reflectance near 633 nm missed the measured one by 4 percentage points in the median, but by 19 to 28 in copper, TiN and AuAl₂, and in an earlier test by 38 in VN."}, "notes": ["The spectrum is that of independent particles, without local fields or spin–orbit coupling. The free electrons' damping isn't calculated, but taken as 0.1 eV. The transitions between bands are smeared by 0.1 eV, and their lifetimes, which would smooth peaks and dips, are left out.", "A reflectance is a flat surface's at normal incidence, and the colour is that of its mirror reflection in daylight. They and ε are means over polarisations. The film is free-standing and has that mean ε, and the sunlight is AM1.5G. The sphere is far smaller than the wavelength, and a value for a range is a mean over photon energy.", "The lowest plasmon is taken as the first energy at which ε₁ rises through zero with an ε₂ under 2, or under 5 if that zero is sharp. The strongest peak of energy loss can lie far higher. Over 8 eV ε₁ often grazes zero, so the plasmon can be many eV wide, and another zero could have counted. Its energy hasn't been tested against measurement."], "structure": {"cell": {"a": 5.115, "c": 8.152}, "sites": [["Zr", "1a", 0, 0, 0], ["Nb", "1a", 0, 0, 0.3797], ["Nb", "1b", "1/3", "2/3", 0.4998], ["Nb", "1b", "1/3", "2/3", 0.8717], ["V", "1c", "2/3", "1/3", 0.438], ["V", "1c", "2/3", "1/3", 0.9368], ["V", "3d", 0.4971, 0.5029, 0.192], ["V", "3d", 0.8355, 0.1645, 0.6827]], "relaxed_in": "r²SCAN", "starting_structure": "a calculated one from the Open Quantum Materials Database"}, "values": {"unscreened_plasma_energy_of_free_electrons_eV": 2.63, "least_unscreened_plasma_energy_over_polarisations_eV": 2.51, "polarisation_of_plasmon_and_onset": "none, as they are those of the mean ε", "lowest_plasmon_eV": 10.19, "interband_onset_eV": null, "reflectance_percent": {"450 nm": 61, "550 nm": 65, "633 nm": 64, "650 nm": 64}, "permittivity_at_633_nm": {"ε1": -0.7, "ε2": 38}, "interband_ε2": {"0.5 eV": 88, "0.75 eV": 59, "1 eV": 53, "1.25 eV": 45, "1.5 eV": 43, "2 eV": 37, "3 eV": 20, "5 eV": 12}, "plasmonic_quality_−ε1/ε2_at_633_nm": 0.02, "colour_CIELAB": {"L*": 84, "a*": -2, "b*": 3, "C*": 3}, "sunlight_absorbed_by_an_opaque_piece_percent": 36, "daylight_through_a_10_nm_film_percent": 11, "width_of_hyperbolic_range_eV": 0.0, "absorption_of_a_small_sphere_in_water_um2_per_um3": {"400 to 700 nm": 9.7, "700 to 1350 nm": 3.1}, "mean_interband_ε2_from_800_to_2500_nm": 55}, "ground_state": {"method": "r²SCAN", "program": "dft", "energy_above_hull_meV_per_atom": 23, "magnetic_order": "none"}, "notes_on_the_results": {"notes": ["The free electrons' plasma energy is 2.63 eV (2.7 across c and 2.5 along c). The mean ε₁ first rises through zero at 0.74 eV, but with an ε₂ of 61 that is too damped to count as a plasmon. The lowest zero that is sharp, or has little loss, is the plasmon at 10.19 eV.", "Up to 8 eV, the mean ε₂ of the transitions between bands has a local peak of 20 at 4.3 eV. It is already over 1 at 0.3 eV, the lowest energy that is looked at, so no onset is given. A clear window, in which it stays under 1 just above the plasmon, is looked for only where the plasmon lies under 5 eV.", "The absorption of a small sphere of it in water has no strong, clear peak between 0.5 and 5 eV, but rises to 34 μm² per μm³ by 5 eV. The sphere's plasmon needs ε₁ near −3.5 and a small ε₂.", "From 0.45 eV to 0.62 eV, ε₁ is negative for one polarisation and positive for another, and that is the widest of several such stretches. But to count as hyperbolic it has to be larger in size than ε₂ in both, and no such range is 0.05 eV wide. Within that stretch it comes nearest at 0.52 eV, where ε is −32 + 84i across c and 7.4 + 99i along c."]}, "run_times": {"this_property": ["r²SCAN single point with independent-particle optics (12 atoms, 450 k-points, 196 bands, k·p interpolation between the k-points): 2.2 min on 4 vCPUs (AMD EPYC)."]}}